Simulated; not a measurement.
{"formula": "MgFeSi2O6", "space_group": "C2/c", "property": "magnetic ordering temperature, exchange couplings and magnons", "method": {"name": "r²SCAN+U (U = 2.5 eV on Fe) fit to collinear orders' energies, with a classical Monte Carlo", "program": "The DFT code and UppASD 6.0.2", "known_error": "On oxides and fluorides with a U it was mostly too low, and came within a quarter of the measured ordering temperature for 7 of 9 in our first test but only 1 of 11 in a second, where it gave 0.1 to 2 times the measured one, and it was far too high for a ferromagnetic iodide."}, "notes": ["The couplings are from the energies of collinear orders, with the relaxed crystal held. 15 runs were made, in cells of up to 40 atoms. The k-meshes have 24 to 45 points.", "The magnons are from linear spin-wave theory without anisotropy.", "The Curie–Weiss temperature is much rougher than an ordering temperature, and can have the wrong sign where couplings compete.", "A coupling's neighbours are the number of such pairs that an atom of its first site has, on average.", "With the same couplings, quantum spins S would have mean-field and Curie–Weiss temperatures (S + 1)/S times as large as these classical ones.", "With a U the couplings and magnons may still be too strong. Classical spins order too low, which can hide that in the temperature.", "The remaining notes are on the crystal's structure and ground state.", "In our tests on oxides, the gap in r²SCAN with a U missed measured ones by 0.5 eV on average, and was about as often too wide as too narrow.", "r²SCAN+U can choose the wrong magnetic order, or give one to a crystal that really has none."], "structure": {"cell": {"a": 10.073, "b": 8.881, "c": 5.358, "beta": 112.02}, "sites": [["Mg", "4e", 0, 0.2385, 0.25], ["Fe", "4e", 0, 0.5969, 0.25], ["Si", "8f", 0.2063, 0.0883, 0.6959], ["O", "8f", 0.1184, 0.2418, 0.6494], ["O", "8f", 0.121, 0.404, 0.1765], ["O", "8f", 0.1523, 0.0288, 0.3779]], "relaxed_in": "r²SCAN+U (U = 2.5 eV on Fe)", "starting_structure": "a calculated one from the Alexandria database"}, "values": {"neel_temperature_K": 13, "mean_field_temperature_K": 30, "curie_weiss_temperature_K": 24, "model_keeps_the_order": true, "magnon_bandwidth_meV": 7.4, "fastest_magnon_speed_km_per_s": 0.51, "slowest_magnon_speed_km_per_s": 0.29, "mean_spins_with_what_they_induce_μB": {"Fe": 4.0}, "chief_couplings": [{"pair": "Fe–Fe", "distance_Å": 3.18, "neighbours": 2, "spins": "parallel", "J_meV": 3.5}, {"pair": "Fe–Fe", "distance_Å": 5.46, "neighbours": 2, "spins": "opposed", "J_meV": -0.17}, {"pair": "Fe–Fe", "distance_Å": 6.71, "neighbours": 4, "spins": "opposed", "J_meV": -0.13}]}, "ground_state": {"method": "r²SCAN+U", "program": "dft", "energy_above_hull_meV_per_atom": 32, "magnetic_order": "antiferromagnetic"}, "notes_on_the_results": {"notes": ["They are fitted to E = −Σ J e·e over pairs of unit vectors, so a positive J favours parallel spins. There are 6 couplings, out to 7.3 Å, which take in those of longer bonds. Of the couplings, 3 are too small to tell from none, and taken as none. The fit misses the energies by 0.03 meV per spin, where those energies span 7.5 meV per spin.", "All of one atom's couplings add up to: Fe +7.86 meV. In such a sum each counts as positive where it favours this order. In the model, parallel spins lie 0.86 meV per spin above this order, with the structure held.", "In the model this order is stable against every small turn, so no spiral, canting or other order lies lower.", "The remaining notes are on the crystal's structure and ground state.", "The crystal lies 32 meV per atom above another structure of this formula, one from the Materials Project in space group Pbca."]}, "run_times": {"this_property": ["r²SCAN+U single point, 13 runs (40 atoms, spin-polarised): from 12 s (24 k-points) to 21 s (36 k-points) on 16 vCPUs (AMD EPYC), summing to 3.5 min.", "r²SCAN+U single point, 2 runs (20 atoms, 45 k-points, spin-polarised): 14 to 26 s each on 4 vCPUs (AMD EPYC).", "UppASD, classical Heisenberg Monte Carlo temperature scan with the model's ground state and spin waves (4 spins and 16 couplings per cell, supercells of some thousands of spins): 23 s on 16 vCPUs (AMD EPYC).", "Together these used 65 vCPU-minutes."]}}